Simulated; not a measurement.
{"formula": "Fe2Pt", "space_group": "P6_3/mmc", "property": "optical response and colour of a metal", "method": {"name": "r²SCAN", "program": "dft", "known_error": "In our tests on 21 metals, its reflectance near 633 nm missed the measured one by 4 percentage points in the median, but by 19 to 28 in copper, TiN and AuAl₂, and in an earlier test by 38 in VN."}, "notes": ["The spectrum is that of independent particles, without local fields or spin–orbit coupling. The free electrons' damping isn't calculated, but taken as 0.1 eV. The transitions between bands are smeared by 0.1 eV, and their lifetimes, which would smooth peaks and dips, are left out.", "A reflectance is a flat surface's at normal incidence, and the colour is that of its mirror reflection in daylight. They and ε are means over polarisations. The film is free-standing and has that mean ε, and the sunlight is AM1.5G. The sphere is far smaller than the wavelength, and a value for a range is a mean over photon energy.", "These are the figures of the magnetic order that is given, and can change much with that order. The plasma energy and colour can be far off if the moments are false.", "The lowest plasmon is taken as the first energy at which ε₁ rises through zero with an ε₂ under 2, or under 5 if that zero is sharp. The strongest peak of energy loss can lie far higher. Over 8 eV ε₁ often grazes zero, so the plasmon can be many eV wide, and another zero could have counted. Its energy hasn't been tested against measurement.", "The remaining notes are on the crystal's structure and ground state.", "r²SCAN puts the magnetic metals Cr, Fe and Co too low in energy beside many of their compounds, so one that has been made can seem unstable, most of all where that element is among its competing phases.", "r²SCAN can give a metal moments that are too large, or that the real one lacks, and can choose the wrong order."], "values": {"unscreened_plasma_energy_of_free_electrons_eV": 4.65, "polarisation_of_plasmon_and_onset": "none, as they are those of the mean ε", "lowest_plasmon_eV": 19.81, "interband_onset_eV": null, "reflectance_percent": {"450 nm": 56, "550 nm": 56, "633 nm": 56, "650 nm": 57}, "permittivity_at_633_nm": {"ε1": 2.0, "ε2": 25}, "interband_ε2": {"0.5 eV": 64, "0.75 eV": 28, "1 eV": 21, "1.25 eV": 26, "1.5 eV": 31, "2 eV": 25, "3 eV": 20, "5 eV": 6.5}, "colour_CIELAB": {"L*": 80, "a*": 0, "b*": 0, "C*": 0}, "sunlight_absorbed_by_an_opaque_piece_percent": 40, "daylight_through_a_10_nm_film_percent": 17, "width_of_hyperbolic_range_eV": 0.0, "absorption_of_a_small_sphere_in_water_um2_per_um3": {"400 to 700 nm": 11, "700 to 1350 nm": 4.7}, "mean_interband_ε2_from_800_to_2500_nm": 30}, "structure": {"cell": {"a": 4.805, "c": 7.772}, "sites": [["Fe", "2a", 0, 0, 0], ["Fe", "6h", 0.1683, 0.3366, 0.25], ["Pt", "4f", "1/3", "2/3", 0.5603]], "relaxed_in": "r²SCAN", "starting_structure": "a calculated one from the Alexandria database"}, "ground_state": {"method": "r²SCAN", "program": "dft", "energy_above_hull_meV_per_atom": 121, "magnetic_order": "ferromagnetic"}, "notes_on_the_results": {"notes": ["The mean ε₁ first rises through zero at 1.08 eV, but with an ε₂ of 23 that is too damped to count as a plasmon. The lowest zero that is sharp, or has little loss, is the plasmon at 19.81 eV.", "Up to 8 eV, the mean ε₂ of the transitions between bands has a local peak of 31 at 1.5 eV. It is already over 1 at 0.3 eV, the lowest energy that is looked at, so no onset is given. A clear window, in which it stays under 1 just above the plasmon, is looked for only where the plasmon lies under 5 eV.", "At 633 nm, by axis, ε is −0.37 + 23i across c and 6.7 + 28i along c.", "The absorption of a small sphere of it in water has no strong, clear peak between 0.5 and 5 eV, but rises to 82 μm² per μm³ by 5 eV. The sphere's plasmon needs ε₁ near −3.5 and a small ε₂.", "From 2.45 eV to 2.83 eV, ε₁ is negative for one polarisation and positive for another, and that is the widest of several such stretches. But to count as hyperbolic it has to be larger in size than ε₂ in both, and no such range is 0.05 eV wide. Within that stretch it comes nearest at 2.68 eV, where ε is 1.6 + 20i across c and −6.4 + 24i along c.", "The remaining notes are on the crystal's structure and ground state.", "Another structure of this formula, one from Alexandria in space group I4_1/amd, lies 86 meV per atom below the crystal."]}, "run_times": {"this_property": ["r²SCAN single point with independent-particle optics (12 atoms, 700 k-points, 224 bands, k·p interpolation between the k-points, spin-polarised): 3.6 min on 16 vCPUs (Intel Xeon)."]}}